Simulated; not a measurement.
{"formula": "Pd2Pt2Cu5", "space_group": "P-1", "property": "relaxed structure and formation energy", "method": {"name": "r²SCAN", "program": "dft", "known_error": "On alloys and other crystals with few anions or none in our tests, it missed measured formation enthalpies by 0.05 eV per atom and volumes by 1.5% on average. Its competing phases and elements may have used any of our builds. Put on one zero, their energies agreed within 0.13 meV per atom in nine of ten, but about one magnetic run in fifty ended in another state."}, "notes": ["A learned potential took the relaxation's first steps, and DFT finished it. No distortion of lower symmetry was looked for, except any that an order of spins or orbitals brings, so the crystal may be unstable against one.", "The values with spin–orbit coupling rest on a further run, with no atom moved. All the others leave it out.", "The hull is built from a list of measured and predicted phases of these elements, in the same method. Most of those were relaxed by a learned potential and then loosely by DFT, which in a few left the potential's cell as it was.", "In our tests the cohesive energies of 22 transition metals missed by 0.4 eV per atom on average, and a compound carries its elements' errors in proportion.", "The states at the Fermi level are averaged over about 0.1 eV.", "A label such as Cu1 counts that element's sites, in the structure's order.", "The formation energy is relative to fcc Pd (ferromagnetic in r²SCAN, unlike the real metal; the moments lower that metal by about 10 meV per Pd atom), fcc Pt and fcc Cu.", "Our list of phases has no other structure of this formula, so none was compared."], "structure": {"cell": {"a": 4.583, "b": 4.593, "c": 6.998, "alpha": 70.94, "beta": 88.77, "gamma": 60.22}, "sites": [["Pd", "2i", 0.3318, 0.3313, 0.9999], ["Pt", "2i", 0.22, 0.8995, 0.6633], ["Cu", "1a", 0, 0, 0], ["Cu", "2i", 0.1131, 0.4438, 0.3362], ["Cu", "2i", 0.4462, 0.7701, 0.3358]], "relaxed_in": "r²SCAN", "before_relaxation": {"source": "a calculated one from the Alexandria database", "space_group": "P-1", "cell": {"a": 4.641, "b": 4.641, "c": 7.086, "alpha": 71.11, "beta": 88.9, "gamma": 60.17}, "sites": [["Pd", "2i", 0.3314, 0.3318, 0.9994], ["Pt", "2i", 0.2204, 0.8989, 0.6636], ["Cu", "1a", 0, 0, 0], ["Cu", "2i", 0.1134, 0.4425, 0.3365], ["Cu", "2i", 0.445, 0.7713, 0.3358]]}}, "values": {"formation_energy_eV_per_atom": -0.124, "energy_above_hull_meV_per_atom": 27, "cohesive_energy_eV_per_atom": 4.46, "band_gap_eV": 0.0, "states_at_fermi_level_per_eV_per_atom": 0.41, "unenhanced_sommerfeld_coefficient_mJ_per_K2_per_mol_of_atoms": 0.97, "density_g_per_cm3": 12.84, "volume_Å3_per_atom": 13.23, "magnetic_order": "none", "formation_energy_with_spin_orbit_eV_per_atom": -0.117, "band_gap_with_spin_orbit_eV": 0.0, "states_at_fermi_level_with_spin_orbit_per_eV_per_atom": 0.42, "dimensions_of_bonding": 3, "is_polar": false, "nearest_neighbours_Å": {"Cu–Cu": 2.6, "Pt–Cu": 2.61, "Pd–Cu": 2.63}, "neighbours": {"Pd": "7 Cu at 2.63 to 2.70 Å, 3 Pd (2 at 2.64 and 1 at 2.67 Å) and 2 Pt at 2.70 and 2.71 Å [cuboctahedron]", "Pt": "9 Cu at 2.61 to 2.68 Å, 1 Pt at 2.67 Å and 2 Pd at 2.70 and 2.71 Å [cuboctahedron]", "Cu1": "6 Pd (2 at 2.63, 2 at 2.66 and 2 at 2.67 Å), 2 Pt at 2.63 Å and 4 Cu (2 at 2.67 and 2 at 2.69 Å) [cuboctahedron]", "Cu2": "6 Cu at 2.60 to 2.69 Å, 4 Pt at 2.61 to 2.68 Å and 2 Pd at 2.64 and 2.70 Å [cuboctahedron]", "Cu3": "6 Cu at 2.61 to 2.69 Å, 4 Pt at 2.62 to 2.67 Å and 2 Pd at 2.63 and 2.68 Å [cuboctahedron]"}, "lowest_mixture_of_other_formulas": [{"formula": "PdCu", "space_group": "Pm-3m", "share_of_atoms": 0.444, "formation_energy_eV_per_atom": -0.124, "structure_is_from": "the Materials Project"}, {"formula": "PtCu", "space_group": "R-3m", "share_of_atoms": 0.333, "formation_energy_eV_per_atom": -0.184, "structure_is_from": "the Materials Project"}, {"formula": "PtCu3", "space_group": "Pm-3m", "share_of_atoms": 0.222, "formation_energy_eV_per_atom": -0.158, "structure_is_from": "the Materials Project"}], "energy_above_that_mixture_meV_per_atom": 27}, "notes_on_the_results": {"notes": ["No lower state came from starting with parallel or opposed spins."]}, "run_times": {"relaxation_and_ground_state": ["The learned potential PET-MAD, first guess at the structure, which DFT may not use (9 atoms): 17 s on 4 vCPUs (AMD EPYC).", "r²SCAN single point (9 atoms, 90 k-points, spin-polarised): 14 s on 4 vCPUs (AMD EPYC).", "r²SCAN single point, 11 runs: from 6 s (9 atoms, 320 k-points, light settings) to 41 s (18 atoms, 160 k-points, spin-polarised, light settings) on 16 vCPUs, summing to 4.5 min.", "r²SCAN relaxation (9 atoms, 320 k-points, 5 steps): 45 s on 16 vCPUs (Intel Xeon).", "r²SCAN single point with band energies (9 atoms, 420 k-points, bands at 930 k-points): 25 s on 16 vCPUs (Intel Xeon).", "r²SCAN single point with density of states (9 atoms, 168 k-points, 1,344-point k-mesh for the density of states): 31 s on 16 vCPUs (Intel Xeon).", "r²SCAN+SOC single point with density of states (9 atoms, 168 k-points, 1,344-point k-mesh for the density of states): 2.2 min on 16 vCPUs (Intel Xeon).", "Together these used 2.3 vCPU-hours."]}}